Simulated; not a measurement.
{"formula": "La4MgGa3", "space_group": "P4/mmm", "property": "electric field gradients and quadrupole couplings", "method": {"name": "r²SCAN", "program": "dft", "known_error": "In our tests on 74 crystals, 83 quadrupole couplings of various elements lay typically 10% from the measured ones, and within 25% four times in five, though small ones can be far off."}, "notes": ["The gradients are for atoms at rest. Vzz is the tensor's principal value of largest size. A coupling is the size of eQVzz/h, for the isotope's tabulated quadrupole moment Q (Stone, IAEA, INDC(NDS)-0833, 2021). A site's number counts its element's sites in the structure's order."], "caution": "Some of these results are doubtful; see the notes after them.", "structure": {"cell": {"a": 5.378, "c": 7.68}, "sites": [["La", "4i", 0, 0.5, 0.2599], ["Mg", "1a", 0, 0, 0], ["Ga", "1b", 0, 0, 0.5], ["Ga", "1c", 0.5, 0.5, 0], ["Ga", "1d", 0.5, 0.5, 0.5]], "relaxed_in": "r²SCAN", "starting_structure": "a calculated one from the Alexandria database"}, "values": {"sites": {"La": {"Vzz_1e21_V_per_m2": 2.94, "asymmetry": 0.79, "isotope": "139La", "quadrupole_coupling_size_MHz": 14.6, "highest_NQR_line_MHz": 2.93}, "Mg": {"Vzz_1e21_V_per_m2": 0.15, "asymmetry": 0.0, "isotope": "25Mg", "quadrupole_coupling_size_MHz": 0.742, "highest_NQR_line_MHz": 0.223}, "Ga1": {"Vzz_1e21_V_per_m2": -2.8, "asymmetry": 0.0, "Vzz_axis": "along c", "isotope": "69Ga", "quadrupole_coupling_size_MHz": 11.6, "highest_NQR_line_MHz": 5.78}, "Ga2": {"Vzz_1e21_V_per_m2": 2.85, "asymmetry": 0.0, "Vzz_axis": "along c", "isotope": "69Ga", "quadrupole_coupling_size_MHz": 11.8, "highest_NQR_line_MHz": 5.88}, "Ga3": {"Vzz_1e21_V_per_m2": -1.87, "asymmetry": 0.0, "Vzz_axis": "along c", "isotope": "69Ga", "quadrupole_coupling_size_MHz": 7.71, "highest_NQR_line_MHz": 3.86}}}, "ground_state": {"method": "r²SCAN", "program": "dft", "energy_above_hull_meV_per_atom": 79, "magnetic_order": "none"}, "notes_on_the_results": {"notes": ["By Löwdin's projections, Ga1's p orbital along the axis of Vzz holds 0.86 electrons, and the two across it 0.69 each on average; Ga2's p orbital along the axis of Vzz holds 0.69 electrons, and the two across it 0.86 each on average; Ga3's p orbital along the axis of Vzz holds 0.74 electrons, and the two across it 0.69 each on average. These counts move charge from anions to cations, so they compare only between sites with like neighbours, and to about 0.03 electron. In our tests an imbalance of under 0.2 electron followed the gradient poorly.", "At La and Mg, a coarser mesh of k-points may change the gradient by up to a quarter, or by 0.04 × 10²¹ V/m² where it is small."]}, "run_times": {"this_property": ["r²SCAN single point with electric field gradients (8 atoms, 1,792 k-points): 15 s on 16 vCPUs (AMD EPYC).", "r²SCAN single point with electric field gradients (8 atoms, 864 k-points): 29 s on 4 vCPUs (AMD EPYC).", "r²SCAN single point (8 atoms, 392 k-points): 18 s on 4 vCPUs (AMD EPYC).", "Together these used 7.1 vCPU-minutes."]}}